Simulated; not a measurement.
{"formula": "La2RhCu3Ge4", "space_group": "P-4m2", "property": "optical response and colour of a metal", "method": {"name": "r²SCAN", "program": "dft", "known_error": "In our tests on 21 metals, its reflectance near 633 nm missed the measured one by 4 percentage points in the median, but by 19 to 28 in copper, TiN and AuAl₂, and in an earlier test by 38 in VN."}, "notes": ["The spectrum is that of independent particles, without local fields or spin–orbit coupling. The free electrons' damping isn't calculated, but taken as 0.1 eV. The transitions between bands are smeared by 0.1 eV, and their lifetimes, which would smooth peaks and dips, are left out.", "A reflectance is a flat surface's at normal incidence, and the colour is that of its mirror reflection in daylight. They and ε are means over polarisations. The film is free-standing and has that mean ε, and the sunlight is AM1.5G. The sphere is far smaller than the wavelength, and a value for a range is a mean over photon energy.", "r²SCAN puts the filled d bands of Cu too high, so any transitions from them begin too low, in a true metal by some tenths of an eV. r²SCAN misplaces the f levels of La, so the transitions from or to them are unreliable.", "The lowest plasmon is taken as the first energy at which ε₁ rises through zero with an ε₂ under 2, or under 5 if that zero is sharp. The strongest peak of energy loss can lie far higher. Over 8 eV ε₁ often grazes zero, so the plasmon can be many eV wide, and another zero could have counted. Its energy hasn't been tested against measurement."], "structure": {"cell": {"a": 4.272, "c": 10.007}, "sites": [["La", "2g", 0, 0.5, 0.251], ["Rh", "1a", 0, 0, 0], ["Cu", "1b", 0.5, 0.5, 0], ["Cu", "2g", 0, 0.5, 0.6261], ["Ge", "1c", 0.5, 0.5, 0.5], ["Ge", "1d", 0, 0, 0.5], ["Ge", "2g", 0, 0.5, 0.8723]], "relaxed_in": "r²SCAN", "starting_structure": "a calculated one from the Alexandria database"}, "values": {"unscreened_plasma_energy_of_free_electrons_eV": 4.06, "least_unscreened_plasma_energy_over_polarisations_eV": 3.34, "polarisation_of_plasmon_and_onset": "across c", "lowest_plasmon_eV": 14.86, "interband_onset_eV": null, "reflectance_percent": {"450 nm": 49, "550 nm": 52, "633 nm": 52, "650 nm": 52}, "permittivity_at_633_nm": {"ε1": -1.4, "ε2": 17}, "interband_ε2": {"0.5 eV": 79, "0.75 eV": 38, "1 eV": 27, "1.25 eV": 24, "1.5 eV": 20, "2 eV": 17, "3 eV": 9.6, "5 eV": 8.3}, "plasmonic_quality_−ε1/ε2_at_633_nm": 0.08, "colour_CIELAB": {"L*": 78, "a*": -2, "b*": 4, "C*": 4}, "sunlight_absorbed_by_an_opaque_piece_percent": 41, "daylight_through_a_10_nm_film_percent": 27, "width_of_hyperbolic_range_eV": 0.0, "absorption_of_a_small_sphere_in_water_um2_per_um3": {"400 to 700 nm": 19, "700 to 1350 nm": 6.5}, "mean_interband_ε2_from_800_to_2500_nm": 33}, "ground_state": {"method": "r²SCAN", "program": "dft", "energy_above_hull_meV_per_atom": 66, "magnetic_order": "none"}, "notes_on_the_results": {"notes": ["The free electrons' plasma energy is 4.06 eV (4.4 across c and 3.3 along c). The plasmon is given for light polarised across c, where the crystal conducts best. That polarisation's ε₁ first rises through zero at 3.38 eV, but with an ε₂ of 9.1 that is too damped to count as a plasmon. The lowest zero that is sharp, or has little loss, is the plasmon at 14.86 eV.", "For light polarised across c, the ε₂ of the transitions between bands is already over 1 at 0.3 eV, the lowest energy that is looked at, so no onset is given. A clear window, in which it stays under 1 just above the plasmon, is looked for only where the plasmon lies under 5 eV.", "At 633 nm, by axis, ε is −3.1 + 18i across c and 2.1 + 13i along c. Depending on the polarisation, it reflects 56% across c and 45% along c, a contrast of 11 points.", "The absorption of a small sphere of it in water has no strong, clear peak between 0.5 and 5 eV, but rises to 58 μm² per μm³ by 5 eV. The sphere's plasmon needs ε₁ near −3.5 and a small ε₂.", "From 1.59 eV to 3.37 eV, ε₁ is negative for one polarisation and positive for another, and that is the widest of several such stretches. But to count as hyperbolic it has to be larger in size than ε₂ in both, and no such range is 0.05 eV wide. Within that stretch it comes nearest at 2.36 eV, where ε is −5.9 + 16i across c and 3.1 + 12i along c."]}, "run_times": {"this_property": ["r²SCAN single point with independent-particle optics (10 atoms, 294 k-points, 147-point k-mesh for the optics, 161 bands, k·p interpolation between the k-points): 1.8 min on 4 vCPUs (AMD EPYC)."]}}